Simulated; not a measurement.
{"fragment": "CCHCHCHCCH2CH2CO", "formula": "C8H7O", "face": "Rh(211)", "about": "Part of a network of reactions for the thermal atomic layer deposition of Rh on itself. The slab was cut from the crystal at rev-vdW-DF2's lattice (a = 3.811 Å), and is 8.4 Å thick, with its lowest 50% of atoms held. It has (111) terraces three atoms wide, between (100) steps. In rev-vdW-DF2's tests of this slab with Cl, CO and an adatom, a finer k-mesh than the energies' moved an energy of adsorption by up to 0.02 eV (1.3%), a wider cell (where the site was the same) by 0.006 eV (0.4%), and more held layers by 0.03 eV (1.7%), where the percentages are of those energies' mean size. The clean slab has no moment in rev-vdW-DF2, but r²SCAN+rVV10 has a magnetic state that is 2 meV an atom lower, which isn't used.", "method": "Plane-wave PAW DFT. rev-vdW-DF2 made the structures and vibrations, from starts that learned potentials proposed, and r²SCAN+rVV10, optB88-vdW and RPBE are single points on those structures. optB88-vdW is close kin to rev-vdW-DF2, so their agreement shows little, and RPBE has no dispersion, so it binds large fragments too weakly. A star marks what is adsorbed. Each fragment is alone in its cell on a clean face, where a film that grows is crowded and rough. Energies are electronic, with no zero-point energy unless they say so. The slab is Rh72, with its lowest 36 atoms held, in a cell of 1.07 nm² by 25 Å, with a dipole correction. Its k-mesh is 2×2 shifted for structures and 3×3 for energies, which are extrapolated from a Gaussian smearing of 0.2 eV. Each energy had a search for lower electronic states. rev-vdW-DF2's also tested for a magnet, and the other methods have spin only where it found one. Free molecules and solids were relaxed in rev-vdW-DF2 too, in cells and meshes of their own, and each method has one cutoff for them and the slab. Atoms count as bonded within 1.22 times the sum of their covalent radii plus 0.1 Å, and hollows of different stacking aren't told apart. Wavenumbers are with the slab held still, so by the reduced mass the stretch of a bond to one of its atoms is too low, by up to about half where that atom is much the lighter.", "search": "The learned potential PET-MAD relaxed 112 starts, which were made by docking it at random sites. It then tried 96 changes to the lowest. Another learned potential relaxed 144 more starts. DFT relaxed 5 of the proposed structures.", "known_errors": ["Against 9 binding energies of H, O and small molecules on Ru, Rh and Ir, derived from measurements, the mean absolute error was 0.33 eV (29% of the mean size) in rev-vdW-DF2, 0.49 (43%) in r²SCAN+rVV10, 0.33 (29%) in optB88-vdW and 0.29 (25%) in RPBE. In rev-vdW-DF2, all of them were too strong. RPBE's error is mostly that of NH₃ and two alkanes, which it binds too weakly or not at all. In rev-vdW-DF2, 7 differences between them of over 0.2 eV (0.61 on average) were 25% off, and 100% had the right sign. So rev-vdW-DF2 missed our pass mark (0.2 eV and 25%, with differences under 50% off and 85% right in sign). Trends between faces are barely tested. No measured case had a halogen, a precursor or a large ligand, or was on Mo or a compound.", "A random 75 early fragments were searched again, about three times as hard and from another seed. In rev-vdW-DF2 that found a state over 0.1 eV lower (3% of a mean formation energy) in 6 of them, by at most 0.8 eV. The larger ones among them had had about 50 to 65 starts on PET-MAD, where later ones have 112."], "first_starts_that_became_something_else_on_PET-MAD": {"cyclo[C(O)CH(CHC)CHCCH2CH2]*": 3, "cyclo[C(CH2CH2CO)CCHCHCH]*": 3, "cyclo[C(CHCHCHC)C(O)CH2CH2]*": 2, "cyclo[C(CH2CH2CO)CH(C)CHCH]*": 2, "others": 5}, "formation_energy_eV": {"reaction": "8 CH4(g) + H2O(g) → CCHCHCHCCH2CH2CO* + 13.5 H2(g)", "rev-vdW-DF2": 6.76, "r²SCAN+rVV10": 7.49, "optB88-vdW": 6.9, "RPBE": 9.94, "range": "3.18 eV, 41% of their mean size (0.73 eV without RPBE)", "signs": "agree"}, "in_rev-vdW-DF2": {"bonded": "C to 4 Rh; C to 1 Rh (×4); C to 2 Rh; O to 1 Rh", "bonds_to_the_slab_Å": {"C1–Rh(s)": [2.14, 2.15, 2.16, 2.16], "C2–Rh(s)": [2.17], "C4–Rh(s)": [2.17], "C6–Rh(s)": [2.23], "C8–Rh(s)": [2.06, 2.13], "C15–Rh(s)": [1.96], "O16–Rh(s)": [2.13]}, "own_bonds_Å": {"C1–C2": 1.48, "C2–C4": 1.45, "C4–C6": 1.47, "C6–C8": 1.43, "C8–C9": 1.52, "C9–C12": 1.53, "C12–C15": 1.51, "C15–O16": 1.25}, "bader_charge_e": -0.83, "bader_charges_e": {"C1": -0.39, "C2": -0.06, "C4": -0.09, "C6": -0.08, "C8": -0.2, "C9": 0.05, "C12": 0.03, "C15": 0.74, "O16": -1.07}, "work_function_eV": {"clean": 5.15, "with_it": 4.39}, "d_band_centre_of_the_bonded_atoms_when_clean_eV": -1.7, "largest_move_of_a_slab_atom_Å": 0.21, "wavenumbers_cm-1": "65 104 143 155 174 251 287 323 332 351 369 388 421 447 459 490 575 606 641 757 801 809 880 925 938 956 1011 1029 1050 1107 1136 1184 1195 1220 1248 1284 1334 1382 1396 1409 1490 2859 2913 2917 2946 2954 2988 3003", "poses_and_their_eV_above_it_on_the_structures_mesh": [["C to 4 Rh; C to 1 Rh (×4); C to 2 Rh; O to 1 Rh", 0.0], ["C to 3 Rh; C to 1 Rh (×3); C to 2 Rh (×2); H to 1 Rh; O to 1 Rh", 0.07], ["C to 3 Rh; C to 1 Rh (×2); C to 2 Rh (×3); O to 1 Rh", 0.22], ["C to 3 Rh; C to 1 Rh (×4); C to 2 Rh; O to 1 Rh", 0.3]], "structure_Å": "C1 0.00 0.00 0.21; C2 0.67 1.05 1.01; H3 0.04 1.77 1.55; C4 2.11 1.07 1.25; H5 2.58 0.06 1.25; C6 2.94 2.11 1.87; H7 3.62 1.73 2.65; C8 2.88 3.53 1.72; C9 3.40 4.38 2.87; H10 4.45 4.13 3.10; H11 2.81 4.13 3.77; C12 3.21 5.87 2.56; H13 4.08 6.26 2.00; H14 3.05 6.49 3.45; C15 2.03 5.95 1.62; O16 1.11 6.78 1.77; Rh(s) -0.74 1.21 -1.40; Rh(s) 1.33 -0.52 -1.42; Rh(s) -0.06 -2.15 0.04; Rh(s) -2.09 -0.48 0.04; Rh(s) 1.68 2.00 -0.67; Rh(s) 4.09 2.85 0.10; Rh(s) 2.00 4.60 0.20; Rh(s) -0.08 6.34 0.06"}, "run_times": ["a search for a fragment's poses with the learned potential PET-MAD (88 atoms): 846 s on 16 vCPUs (AMD EPYC).", "relaxations with a learned potential, and not DFT (88 atoms): 30 s on one shared H100.", "rev-vdW-DF2 relaxation of a slab, 6 runs (72 to 88 atoms): 34 to 370 s each on 16 vCPUs (AMD EPYC, Intel Xeon).", "rev-vdW-DF2 single point on a slab, with a search for lower electronic states, 3 runs (72 to 88 atoms): 25 to 461 s each on 16 vCPUs (AMD EPYC).", "r²SCAN+rVV10 single point on a slab, with a search for lower electronic states, 2 runs (72 to 88 atoms): 122 to 524 s each on 16 vCPUs (AMD EPYC, Intel Xeon).", "optB88-vdW single point on a slab, with a search for lower electronic states, 2 runs (72 to 88 atoms): 38 to 58 s each on 16 vCPUs (AMD EPYC).", "RPBE single point on a slab, with a search for lower electronic states, 2 runs (72 to 88 atoms): 29 to 53 s each on 16 vCPUs (AMD EPYC).", "rev-vdW-DF2 force constants of an adsorbate by finite differences in the DFT code, 3 runs (88 atoms): 551 to 1,603 s each on 16 vCPUs (AMD EPYC, Intel Xeon)."]}